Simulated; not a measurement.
{"formula": "Sr2Ag7Al3", "space_group": "P2/m", "property": "electric field gradients and quadrupole couplings", "method": {"name": "r²SCAN", "program": "dft", "known_error": "In our tests on 74 crystals, 83 quadrupole couplings of various elements lay typically 10% from the measured ones, and within 25% four times in five, though small ones can be far off."}, "notes": ["The gradients are for atoms at rest. Vzz is the tensor's principal value of largest size. A coupling is the size of eQVzz/h, for the isotope's tabulated quadrupole moment Q (Stone, IAEA, INDC(NDS)-0833, 2021). A site's number counts its element's sites in the structure's order."], "caution": "Some of these results are doubtful; see the notes after them.", "structure": {"cell": {"a": 5.812, "b": 4.522, "c": 9.523, "beta": 91.34}, "sites": [["Sr", "2m", 0.2358, 0, 0.7512], ["Ag", "1b", 0, 0.5, 0], ["Ag", "1e", 0.5, 0.5, 0], ["Ag", "1f", 0, 0.5, 0.5], ["Ag", "2m", 0.2549, 0, 0.098], ["Ag", "2m", 0.283, 0, 0.4092], ["Al", "1h", 0.5, 0.5, 0.5], ["Al", "2n", 0.2523, 0.5, 0.2504]], "relaxed_in": "r²SCAN", "starting_structure": "a calculated one, made by putting other elements into a structure from the Materials Project or the Crystallography Open Database and relaxing it with the learned potential PET-OMat"}, "values": {"sites": {"Sr": {"Vzz_1e21_V_per_m2": 3.7, "asymmetry": 0.36, "isotope": "87Sr", "quadrupole_coupling_size_MHz": 27.3, "highest_NQR_line_MHz": 4.5}, "Ag1": {"Vzz_1e21_V_per_m2": 7.71, "asymmetry": 0.29}, "Ag2": {"Vzz_1e21_V_per_m2": 8.18, "asymmetry": 0.36}, "Ag3": {"Vzz_1e21_V_per_m2": 5.85, "asymmetry": 0.61}, "Ag4": {"Vzz_1e21_V_per_m2": -5.92, "asymmetry": 0.93}, "Ag5": {"Vzz_1e21_V_per_m2": 6.36, "asymmetry": 0.83}, "Al1": {"Vzz_1e21_V_per_m2": -1.25, "asymmetry": 0.97, "isotope": "27Al", "quadrupole_coupling_size_MHz": 4.44, "highest_NQR_line_MHz": 1.18}, "Al2": {"Vzz_1e21_V_per_m2": -0.94, "asymmetry": 0.71, "Vzz_axis": "along b", "isotope": "27Al", "quadrupole_coupling_size_MHz": 3.33, "highest_NQR_line_MHz": 0.925}}}, "ground_state": {"method": "r²SCAN", "program": "dft", "energy_above_hull_meV_per_atom": 13, "magnetic_order": "none"}, "notes_on_the_results": {"notes": ["By Löwdin's projections, Al1's p orbital along the axis of Vzz holds 0.96 electrons, and the two across it 0.84 each on average; Al2's p orbital along the axis of Vzz holds 0.94 electrons, and the two across it 0.90 each on average. These counts move charge from anions to cations, so they compare only between sites with like neighbours, and to about 0.03 electron. In our tests an imbalance of under 0.2 electron followed the gradient poorly.", "At Sr, Ag1, Ag2, Ag3, Ag4 and Ag5, a coarser mesh of k-points may change the gradient by up to a quarter, or by 0.04 × 10²¹ V/m² where it is small.", "Where the asymmetry is near 1, Vzz's sign and axis say little."]}, "run_times": {"this_property": ["r²SCAN single point with electric field gradients, 2 runs (12 atoms): 12 s (378 k-points) and 25 s (792 k-points) on 16 vCPUs (AMD EPYC).", "r²SCAN single point (12 atoms, 378 k-points): 20 s on 16 vCPUs (AMD EPYC).", "Together these used 15 vCPU-minutes."]}}